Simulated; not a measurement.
{"subject": "Diffusion of one W adatom on two layers of pseudomorphic Al on Ru(0001)", "series": ["Adatoms on two layers of pseudomorphic Al on Ru(0001), in which the adatom changes", "W adatoms on Ru(0001), with a pseudomorphic cap beneath them, in which the cap changes"], "substrate": "The cell has Al₃₂Ru₄₈ and one adatom, in 10.79 × 10.79 Å at 60°, and is 24.0 Å high. It was cut from the hcp crystal (a = 2.697 Å in r²SCAN+rVV10, and r²SCAN+rVV10's c/a of 1.577), with close-packed rows along x, and its lowest 32 atoms are held. The added element's arrangement is a chosen model, begun on the sites that continue the metal's own stacking, and wasn't compared with others, such as mixed, clustered or misfitted ones. The clean slab was relaxed in each semilocal method, also from one random shake, which found nothing lower by over 0.02 eV. No other reconstruction was tried, whatever the real face does.", "method": {"r²SCAN+rVV10": "Plane-wave PAW in the DFT code, with a cutoff of 450 eV (the middle of a smooth one), 3 × 3 k-points centred on Γ, Gaussian smearing of 0.15 eV extrapolated to zero, and a dipole correction. Spin is collinear, with a free moment. Each site and saddle is converged to 0.03 eV/Å on DFT's own forces, and each saddle's DFT curvature along its path is negative or nearly zero, unless a doubt says otherwise. Forces had an SCF tolerance of 1e-6 eV an atom, which is looser than the default. Each energy had the default, and the program's search for lower electronic states.", "PBEsol": "Converged in the same way at its own lattice constant (-0.2%), with a cutoff of 420 eV. Its points began at r²SCAN+rVV10's, and it had no search of its own for other sites or paths.", "RPBE": "Converged in the same way at its own lattice constant (+1.4%), with a cutoff of 420 eV. Its points began at r²SCAN+rVV10's, and it had no search of its own for other sites or paths.", "search": "The learned potential PET-MAD-S v1.6.0, corrected to this case's 9 r²SCAN+rVV10 points, proposed the structures. From 6 unlike places it found 1 site and traced 2 paths between sites. Exchange with the surface's atoms isn't covered. Every energy here is DFT's, but which sites a saddle joins, and the stability of each point in other directions, rest on that corrected potential.", "left_out": "The energies have no zero-point or thermal part, and no spin–orbit coupling. The cell is neutral, and the surface has no defects but those named."}, "known_errors": ["No measurement on a strained, capped, alloyed or partly covered metal was compared. Against 87 measured barriers on flat faces, mostly of metals, r²SCAN+rVV10's median error is 26% (0.08 eV), more often too high than too low, which misses our mark of 20%. Between cases that share an adatom or a substrate and differ by over 0.1 eV, it has the right order in 169 of 186 pairs, with a mean error of 47% of the mean difference. The measurements have errors too, and those of different laboratories sometimes differ severalfold. On the 67 that all three have, the median errors are 25% in r²SCAN+rVV10, 26% in PBEsol and 19% in RPBE.", "Against 26 measured adsorption energies of metal atoms, nearly all on metals, r²SCAN+rVV10's median error is 26% (0.53 eV; always guessing the measured median gives 15%), and it binds too strongly in 21. That misses our mark of 10%.", "A harder search from other starts, begun on another potential, was made for 24 random cases of this sort. It changed none of 31 barriers by over 0.03 eV, and 2 more had a value in only one of the searches. Rearranged structures are only met by chance, and it met one over 0.1 eV below the usual search's lowest in 1 of those cases. In one its lowest site was 1.6 eV (20%) higher.", "In 15 random cases on flat metals, two more layers with a finer k-mesh and more vacuum changed barriers by a mean of 0.01 eV (2% of their mean size) and at most 0.03 eV, and adsorption energies by a mean of 0.04 eV (1% or less of their mean size) and at most 0.14 eV. In 1 case the larger cell gave no barrier. In one more the two cells' lowest sites were unlike structures, 2.8 eV apart.", "In 11 random cases on flat metals, a wider cell changed barriers by a mean of 0.01 eV (3% of their mean size) and at most 0.07 eV, and adsorption energies by a mean of 0.04 eV (1% of their mean size) and at most 0.11 eV. In one more the two cells' lowest sites were unlike structures, 1.1 eV apart."], "meanings": "An adsorption energy is from the clean slab and the free atom, and is negative where the atom binds. A barrier for hopping is the highest saddle on the lowest route that was found from the adatom's lowest site to a copy of it, less that site's energy. A structure counts as rearranged, and not as a site, if an atom of the slab has left its place, or if the adatom lies over 2 Å below where it would touch the slab from above (by covalent radii).", "doubts": ["Some of these results are doubtful; see the notes after them."], "energies_eV": {"adsorption energy": {"r²SCAN+rVV10": -3.601, "PBEsol": -4.702, "RPBE": -3.579}}, "not_found": ["r²SCAN+rVV10 has no barrier for hopping in the easiest direction, as the paths that were tried lead down into a rearranged structure.", "The adsorption energy in the rearranged structure isn't given in r²SCAN+rVV10, as the whole top layer has slid in that structure, to a stacking that is about 2 eV lower with no adatom."], "agreement_between_methods": ["The adsorption energy spans 1.123 eV among these 3 methods, or 28% of their mean size.", "They agree on the sign of each energy that more than one of them gives."], "sites_and_saddles_in_r²SCAN+rVV10": {"lowest site": {"nearest_neighbours_A": "1 Al at 2.43, 2 Al at 2.57, 2 Al at 2.68", "height_over_the_clean_slab's_outermost_atom_A": 1.81, "most_displaced_atom_of_the_slab": "Al, by 1.10 Å, with its neighbours 1 W at 2.68, 1 Al at 2.72, 1 Al at 2.75 Å", "adatom's_Hirshfeld_moment_muB": 1.28, "cell's_moment_muB": 1.28, "change_in_the_work_function_eV": -0.09, "atoms_around_the_adatom_A": "W 0.00 0.00 0.00; Al -0.96 0.56 -2.16; Al 0.50 -1.81 -1.75; Al 1.82 0.48 -1.75; Al -2.03 -1.57 -0.78; Al 0.35 2.54 -0.78; Al -3.60 0.53 -1.83; Al -2.25 2.87 -1.83; Al 3.28 -1.89 -1.81"}}, "clean_surface": {"work_function_eV": {"r²SCAN+rVV10": 4.02, "PBEsol": 3.97, "RPBE": 3.86}}, "free_atom": {"moment_muB": {"r²SCAN+rVV10": 6.0, "PBEsol": 6.0, "RPBE": 6.0}, "note": "Each is that method's lowest state, while the real atom has 4 unpaired electrons (by ASE's table)."}, "notes_on_the_results": {"doubts": ["The search met a structure in which the whole top layer has slid to another stacking, and which is 5.96 eV lower in r²SCAN+rVV10. ", "At the lowest site one of the slab's atoms has moved by 1.1 Å, so the adatom is partly embedded or the surface has buckled under it.", "The methods give the adatom unlike spins at its lowest site, with 1.3 μB in r²SCAN+rVV10, 0.0 μB in PBEsol and 0.6 μB in RPBE."]}, "run_times": ["r²SCAN+rVV10 relaxation of a bulk metal in the DFT code (2 atoms): 12 s on 8 vCPUs (AMD EPYC).", "r²SCAN+rVV10 relaxation of a clean slab (80 atoms): 360 s on 16 vCPUs (AMD EPYC).", "search for sites and paths on the learned potential PET-MAD-S v1.6.0 (81 atoms): 548 s on 8 vCPUs (AMD EPYC).", "r²SCAN+rVV10 single points that steer the search in the DFT code (81 atoms): 335 s on 16 vCPUs (Intel Xeon).", "search for sites and paths on the learned potential PET-MAD-S v1.6.0, corrected to the DFT points so far, 3 runs (81 atoms): 127 to 297 s each on 8 vCPUs (AMD EPYC).", "r²SCAN+rVV10 points that settle a minimum, and its search for lower states, in the DFT code, 3 runs (81 atoms): 805 to 1,999 s each on 16 vCPUs (Intel Xeon).", "r²SCAN+rVV10 single point of a clean slab, with the search for lower states, in the DFT code (80 atoms): 517 s on 16 vCPUs (AMD EPYC).", "r²SCAN+rVV10 states of a free atom in the DFT code (1 atoms): 31 s on 8 vCPUs (AMD EPYC).", "PBEsol relaxation of a bulk metal in the DFT code (2 atoms): 8 s on 8 vCPUs (AMD EPYC).", "PBEsol relaxation of a clean slab, 2 runs (80 atoms): 20 to 156 s each on 16 vCPUs (AMD EPYC).", "PBEsol single point of a clean slab, with the search for lower states, in the DFT code (80 atoms): 329 s on 16 vCPUs (AMD EPYC).", "PBEsol states of a free atom in the DFT code (1 atoms): 13 s on 8 vCPUs (AMD EPYC).", "PBEsol points that settle a minimum, and its search for lower states, in the DFT code (81 atoms): 287 s on 16 vCPUs (AMD EPYC).", "RPBE relaxation of a bulk metal in the DFT code (2 atoms): 8 s on 8 vCPUs (AMD EPYC).", "RPBE relaxation of a clean slab, 2 runs (80 atoms): 16 to 174 s each on 16 vCPUs (AMD EPYC).", "RPBE single point of a clean slab, with the search for lower states, in the DFT code (80 atoms): 326 s on 16 vCPUs (AMD EPYC).", "RPBE states of a free atom in the DFT code (1 atoms): 13 s on 8 vCPUs (AMD EPYC).", "RPBE points that settle a minimum, and its search for lower states, in the DFT code (81 atoms): 847 s on 16 vCPUs (Intel Xeon)."]}